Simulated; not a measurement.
{"formula": "HfTeSe4", "space_group": "P2/m", "property": "band gap", "method": {"name": "HSE06, without phonons or spin–orbit coupling, but for the values that name the coupling", "program": "dft", "known_error": "In our tests on 150 semiconductors to which it gave 1 to 4 eV, HSE06 missed the measured gap by 0.3 eV on average, and was up to about 1 eV too narrow in ionic ones."}, "notes": ["The change that spin–orbit coupling makes to the gap is from HSE06 made self-consistent with it.", "In our tests on 16 gaps under 4 eV, HSE06 with the coupling was 0.2 eV narrower than measured on average, and it can be 1 eV narrower in an ionic crystal.", "Coordinates of k are in the reciprocal axes of the conventional cell."], "values": {"band_gap_eV": 1.2, "gap_type": "indirect, but nearly direct", "valence_top_at": "zone-boundary point k = (0.5, 0.5, 0)", "conduction_bottom_at": "zone-boundary point k = (0, 0, 0.5)", "least_direct_gap_eV": 1.22, "least_direct_gap_at": "zone-boundary point k = (0, 0, 0.5)", "band_gap_with_spin_orbit_eV": 1.07, "gap_type_with_spin_orbit": "direct, or nearly so", "least_direct_gap_with_spin_orbit_eV": 1.07}, "structure": {"cell": {"a": 6.168, "b": 3.836, "c": 6.791, "beta": 90.71}, "sites": [["Hf", "1a", 0, 0, 0], ["Te", "1f", 0, 0.5, 0.5], ["Se", "2m", 0.258, 0, 0.32], ["Se", "2n", 0.2507, 0.5, 0.8436]], "relaxed_in": "r²SCAN+rVV10", "starting_structure": "a calculated one from the Materials Project"}, "ground_state": {"method": "r²SCAN+rVV10", "program": "dft", "energy_above_hull_meV_per_atom": 31, "band_gap_eV": 0.95, "band_gap_with_spin_orbit_eV": 0.83, "magnetic_order": "none"}, "run_times": {"this_property": ["HSE06 single point with band energies, 2 runs (6 atoms): 7 s (45 k-points, bands at 2 k-points) and 21 s (96 k-points, bands at 8 k-points) on 16 vCPUs (AMD EPYC).", "HSE06+SOC single point with band energies (6 atoms, 45 k-points, bands at 2 k-points): 79 s on 16 vCPUs (AMD EPYC).", "Together these used 29 vCPU-minutes."]}}